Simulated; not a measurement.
{"formula": "MgCr3(SO4)6", "space_group": "R3", "property": "surface energy and work function", "of": {"face": "(0 1 -1 2)", "terminations": ["O (out of 3 O), with O at 0.22 Å and O at 0.86 Å beneath it as cut", "2 O (out of 3 O), with O at 0.77 Å beneath it as cut"]}, "method": {"name": "r²SCAN on a slab", "program": "dft", "known_error": "In our r²SCAN tests on four faces of Fe and Ni, work functions were 0.25 to 1.0 eV too low, and Fe's mean surface energy matched measurement; other magnets' are untested."}, "notes": ["The slab was started in the crystal's magnetic order, and no other was tried at the face.", "The surface stress is rough: in our test on one face of a metal, it went from 0.8 to 1.9 N/m with the mesh and the thickness.", "The moments are sizes, for each element's outermost atoms, however deep those lie. Each is within a sphere whose radius is about 0.4 of its atom's shortest bond, so a change in that bond at the face changes the value by that alone.", "The cut shares one plane's atoms unevenly between the two sides, and a face that ends in a whole plane can have very different values.", "The cut breaks 4.2 Cr–O (1.93 to 1.98 Å) and 1.4 Mg–O (2.03 Å) bonds per nm², for the two new faces together.", "The slab's two sides differ, so its energy and stress are their means, and any pair of numbers is in the order of the terminations.", "The slab's atoms weren't shaken in DFT, so any distortion that orders the orbitals at the face may have been missed. In our tests with a U on six faces whose ions have a choice of orbitals, shaking lowered two surface energies, by 12 and 23%.", "The slab is bare and stoichiometric. A learned potential (PET-OMat) chose its cut and starting positions, from which r²SCAN relaxed it, with its middle held. A reconstruction may have been missed, and no other thickness was tried.", "The remaining notes are on the crystal's structure and ground state.", "r²SCAN can choose the wrong magnetic order, or give one to a crystal that really has none."], "caution": "Some of these results are doubtful; see the notes after them.", "structure": {"cell": {"a": 8.125, "c": 22.214}, "sites": [["Mg", "3a", 0, 0, 0.0002], ["Cr", "3a", 0, 0, 0.2055], ["Cr", "3a", 0, 0, 0.5108], ["Cr", "3a", 0, 0, 0.7139], ["S", "9b", 0.0428, 0.6687, 0.7758], ["S", "9b", 0.0463, 0.3744, 0.2734], ["O", "9b", 0.0193, 0.805, 0.0529], ["O", "9b", 0.0392, 0.2162, 0.9452], ["O", "9b", 0.0812, 0.2184, 0.5602], ["O", "9b", 0.0979, 0.2307, 0.2562], ["O", "9b", 0.1425, 0.459, 0.331], ["O", "9b", 0.1664, 0.7054, 0.4362], ["O", "9b", 0.1912, 0.753, 0.8234], ["O", "9b", 0.1901, 0.7472, 0.1285]], "relaxed_in": "r²SCAN", "starting_structure": "a calculated one from the Materials Project", "slab": {"atoms": 68, "thickness_A": 11.9, "surface_cell": {"a": 8.12, "b": 8.77, "gamma": 90.0}}}, "values": {"mean_surface_energy_J_per_m2": 0.52, "work_function_eV": [8.0, 8.02], "mean_tensile_surface_stress_averaged_over_directions_N_per_m": 0.6, "outer_atoms_move_out_from_slab_middle_A": [{"O": 0.03}, {"O": 0.09}], "moment_within_spheres_of_topmost_atoms_μB": [{"Cr": 1.87}, {"Cr": 2.25}], "their_moment_within_spheres_in_the_crystal_μB": [{"Cr": 1.96}, {"Cr": 2.35}]}, "ground_state": {"method": "r²SCAN", "program": "dft", "energy_above_hull_meV_per_atom": 7, "magnetic_order": "ferromagnetic", "kind_of_order_is_decided_in_this_method": false}, "notes_on_the_results": {"notes": ["Those differ slightly, which adds to the error of any difference between the runs, and can by itself fail a check.", "In r²SCAN+U (U = 1 eV on Cr) the crystal has a gap of 0.19 eV. Here it's relaxed and cut without the U, which our slabs keep only for closed shells, or for magnets with a clear gap. The slab's d or f electrons may still have settled in other orbitals than the crystal's, which isn't checked directly.", "The remaining notes are on the crystal's structure and ground state.", "The magnetic order is undecided, since the lowest states are too close to rank with confidence.", "The Cr ions lie on a symmetry axis and, by a rough count from the net moment, may have their d level partly filled. Uniform strains that split it led to no clearly lower state, but no run started from a Jahn–Teller distortion that alternates from ion to ion. So r²SCAN could have missed a gap that needs such a distortion, or an order of the orbitals or charges.", "Without a U, the gap in r²SCAN of a compound with moments on an open d shell can be several times too narrow."]}, "run_times": {"this_property": ["The learned potential PET-OMat, first guess at the structure, which DFT may not use (34 atoms): 9 s on 4 vCPUs (AMD EPYC).", "The learned potential PET-OMat, screening and relaxations of candidate slabs, 4 runs: from 2.2 min (at most 96 atoms, 1 face) to 7.7 min (at most 200 atoms, 10 faces) on 16 vCPUs (AMD EPYC), summing to 15 min.", "r²SCAN relaxation in a fixed cell, 4 runs (68 atoms, 25 k-points, spin-polarised, cell with vacuum): from 3.2 min to 11 min (both of those: 9 steps) on 16 vCPUs (Intel Xeon), summing to 32 min.", "r²SCAN single point, 7 runs (spin-polarised): from 2.1 min (68 atoms, 49 k-points, cell with vacuum) to 10 min (34 atoms, 490 k-points) on 16 vCPUs, summing to 37 min.", "r²SCAN single point with band energies (68 atoms, 49 k-points, bands at 20 k-points, spin-polarised, cell with vacuum): 7.7 min on 16 vCPUs (Intel Xeon).", "r²SCAN relaxation in a fixed cell (68 atoms, 25 k-points, spin-polarised, cell with vacuum, 18 steps): 45 min on 16 vCPUs (Intel Xeon).", "r²SCAN single point (68 atoms, 49 k-points, spin-polarised, cell with vacuum): 3.2 min on 16 vCPUs (AMD EPYC).", "Together these used 37 vCPU-hours.", "These runs were for 5 cuts of its faces together."]}}